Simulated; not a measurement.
{"formula": "Ni5PtAl2", "space_group": "Pbam", "property": "magnetic ground state among collinear orders", "method": {"name": "r²SCAN", "program": "dft", "known_error": "On metals of V to Ni other than oxides and halides in our tests, it told rightly whether a magnet has a net moment or is an antiferromagnet in 82 of 96, made strong magnets' net moments 14% too large on average, and gave moments to 13 of 22 that have no magnetic order. Its competing phases and elements may have used any of our builds. Put on one zero, their energies agreed within 0.13 meV per atom in nine of ten, but about one magnetic run in fifty ended in another state."}, "notes": ["The moments are spins alone, and a site's is that within a sphere whose radius is about 0.4 of its atom's shortest bond.", "A label such as Ni1 counts that element's sites, in the structure's order.", "The values with spin–orbit coupling rest on a further run, with no atom moved and the spins started along c. All the others leave it out.", "Moments that are too large can reverse the polarisation's sign, as they do in iron.", "In our tests r²SCAN made most magnetic metals' net moments too large, a few by over half. A weak moment can be several times too large, and even a large one may not be real."], "caution": "Some of these results are doubtful; see the notes after them.", "structure": {"cell": {"a": 5.123, "b": 10.228, "c": 3.562}, "sites": [["Ni", "2a", 0, 0, 0], ["Ni", "4g", 0.0073, 0.2469, 0], ["Ni", "4h", 0.2371, 0.8695, 0.5], ["Pt", "2c", 0, 0.5, 0], ["Al", "4h", 0.2477, 0.1277, 0.5]], "relaxed_in": "r²SCAN", "starting_structure": "a calculated one from the Alexandria database"}, "values": {"magnetic_order": "ferromagnetic", "kind_of_order_is_decided_in_this_method": true, "net_moment_μB_per_formula_unit": 1.78, "magnetisation_T": 0.22, "site_moments_μB": {"Ni1": 0.38, "Ni2": 0.42, "Ni3": 0.42, "Pt": 0.09}, "spin_polarisation_at_fermi_level_percent": -59, "with_spin_orbit": {"sizes_of_spin_moments_μB": {"Ni": 0.43}, "net_spin_moment_μB_per_formula_unit": 1.91}, "without_it_on_the_same_k_points": {"sizes_of_spin_moments_μB": {"Ni": 0.44}, "net_spin_moment_μB_per_formula_unit": 1.93}, "list_of_orders": [{"order": "parallel spins", "energy_meV_per_magnetic_atom": 0}, {"order": "spins opposed in none of the Ni2–Ni3 pairs at 2.48 Å, half of the Ni2–Ni2 pairs at 2.56 Å and none of the Ni3–Ni3 pairs at 3.56 Å (0.4 μB on only 4/5 of the Ni)", "energy_meV_per_magnetic_atom": 23}, {"order": "spins opposed in all of the Ni3–Ni3 pairs at 3.54 Å and none at 3.56 Å (0.3 μB on only 3/5 of the Ni)", "energy_meV_per_magnetic_atom": 28}]}, "ground_state": {"method": "r²SCAN", "program": "dft", "energy_above_hull_meV_per_atom": 8}, "notes_on_the_results": {"notes": ["By their coarse meshes of k-points, the list's energies can be several meV off.", "The polarisation is averaged over about 0.1 eV, and is negative since it favours the minority spin.", "This is the lowest state found from 26 collinear starts. The list's distances and energies, per Ni, are from rougher runs with fewer k-points, on the structure relaxed from parallel spins. With the two compared states relaxed and with the full k-points, the best other state lies 23 meV per Ni higher. The list leaves out further states, from +31 up."]}}